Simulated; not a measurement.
{"formula": "K3NiNp2O9", "space_group": "P3m1", "property": "orbital make-up of the electronic states", "method": {"name": "r²SCAN+U (U = 2.4 eV on Ni and 1 eV on Np), with Löwdin's projections of the states", "program": "dft", "known_error": "We haven't tested it with a U on an f shell, and without a U another choice of orbitals often changes a share by 10 to 60% of itself, and typically moves a centre by 0.1 eV, or by 0.3 for an early metal's d and 0.7 for a metal's p."}, "notes": ["The DFT code projects the states on free atoms' orbitals, made orthogonal by Löwdin's method, and our own script averages over energy, so counts and shares are approximate.", "A shell's centre is the mean energy of the middle 80% of its filled states, over all its element's atoms, and its marks are the means around their 10% and 90% points. Its count includes its share of the bonds, so a formally empty shell has one too.", "What a shell has below the lowest energy that is counted, as in the 2s bands of N, O and F, is left out, so its count can be short.", "Energies are from the valence-band top, and states are counted down to −12 eV, or −17 for K 3p. A shell may have gaps between its marks, so its centre is a mean and needn't be a level. Weight in a distant band can pull a mark far out, and the centre too.", "The U lowers the filled states of the shell that it acts on and raises the empty ones, so these figures depend on its size.", "In reality the 5f states of Np are much changed by spin–orbit coupling and by correlation, which are left out, so their figures are only a rough guide.", "The shares of the highest filled and the lowest empty state are means over any states that are degenerate with them. Those within 0.3 eV can differ, since a flatter band nearby can outweigh that state.", "The rest of the states lies in shells that aren't named, such as most elements' outer s, or in no orbital, as between the atoms. Most metals' empty p shells aren't projected on, so their neighbours' counts and shares take in part of that weight.", "The d shell of Np is wide enough to take in part of the neighbours' states, so its weight in the filled states can be too high.", "The remaining notes are on the crystal's structure and ground state.", "The ground state's moments on neptunium are the spins alone, without the orbital moments that spin–orbit coupling brings. The real moments on neptunium, and their order, may be quite different, or they may vanish.", "In our tests on oxides, the gap in r²SCAN with a U missed measured ones by 0.5 eV on average, and was about as often too wide as too narrow.", "With spin–orbit coupling a gap in r²SCAN+U is usually too narrow, so it needn't be nearer the real one than the gap without.", "r²SCAN+U can choose the wrong magnetic order, or give one to a crystal that really has none.", "With a U, an order of the d orbitals can distort a crystal far more than it really does."], "caution": "The crystal's structure or ground state is in some doubt; see the notes after the results.", "values": {"filled_shells": {"K 3p": {"electrons_per_atom": 6.0, "centre_eV": -11.6, "lower_mark_eV": -11.8, "upper_mark_eV": -11.5}, "Ni 3d": {"electrons_per_atom": 8.1, "centre_eV": -2.62, "lower_mark_eV": -4.7, "upper_mark_eV": -0.8}, "Np 6d": {"electrons_per_atom": 1.8, "centre_eV": -3.39, "lower_mark_eV": -5.3, "upper_mark_eV": -2.0}, "Np 5f": {"electrons_per_atom": 3.5, "centre_eV": -1.99, "lower_mark_eV": -3.4, "upper_mark_eV": -0.5}, "O 2p": {"electrons_per_atom": 4.7, "centre_eV": -2.26, "lower_mark_eV": -4.1, "upper_mark_eV": -0.5}}, "shares_within_0.3_eV_of_the_valence_band_top_percent": {"O 2p": 73, "Np 5f": 11, "Ni 3d": 9, "Np 6d": 1, "the rest": 6}, "shares_within_0.3_eV_of_the_conduction_band_bottom_percent": {"Np 5f": 100}, "shares_of_the_highest_filled_state_percent": {"O 2p": 76, "Np 5f": 9, "Ni 3d": 8, "Np 6d": 1, "the rest": 6}, "shares_of_the_lowest_empty_state_percent": {"Np 5f": 100}}, "structure": {"cell": {"a": 5.827, "c": 7.176}, "sites": [["K", "1a", 0, 0, 0], ["K", "1b", "1/3", "2/3", 0.3378], ["K", "1c", "2/3", "1/3", 0.653], ["Ni", "1a", 0, 0, 0.4911], ["Np", "1b", "1/3", "2/3", 0.8181], ["Np", "1c", "2/3", "1/3", 0.1774], ["O", "3d", 0.1713, 0.8287, 0.6661], ["O", "3d", 0.4974, 0.5026, 0.9914], ["O", "3d", 0.8314, 0.1686, 0.3281]], "relaxed_in": "r²SCAN+U (U = 2.4 eV on Ni and 1 eV on Np)", "starting_structure": "a calculated one from the Alexandria database"}, "ground_state": {"method": "r²SCAN+U", "program": "dft", "energy_above_hull_meV_per_atom": 78, "magnetic_order": "antiferromagnetic"}, "notes_on_the_results": {"notes": ["The highest energy at which K 3p holds most of the states is −11.44 eV, and the next band begins 6.25 eV above that.", "The remaining notes are on the crystal's structure and ground state.", "The crystal's relaxation began in space group P-3m1 with 15 atoms in the primitive cell, and didn't keep that symmetry.", "The electrons with a U may settle in several states, and this is the lowest that a search found in this cell."]}, "run_times": {"this_property": ["r²SCAN+U single point with density of states (30 atoms, 75 k-points, 484-point k-mesh for the density of states, spin-polarised): 2.0 min on 16 vCPUs (Intel Xeon)."]}}